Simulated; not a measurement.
{"formula": "C10H24Ga2I6P2", "space_group": "P-1", "property": "Bader charges", "method": {"name": "r²SCAN+rVV10, with Bader's analysis of the density", "program": "our DFT code", "known_error": "In our tests on over 100 crystals, our DFT code's and VASP's mean charges of an element differed by 0.01 e in the median, and by about 0.3 e at most, in perchlorates, where our DFT code's match a calculation with all the electrons."}, "notes": ["Sites are numbered by element in the order of the structure's list, and are given only where an element's atoms differ by 0.05 e or more.", "A Bader charge is not an oxidation state: in a salt it's usually smaller, and in an alloy it also counts how the atoms share the space.", "Our own script averages the atoms' charges, and gives any maximum of the density on a bond between two like atoms of a non-metal or metalloid to those atoms.", "The values leave out spin–orbit coupling.", "The remaining notes are on the crystal's structure and ground state.", "In a crystal of molecules, the gap in r²SCAN+rVV10 was typically 35 to 45% narrower than by G₀W₀ in our tests.", "With spin–orbit coupling a gap in r²SCAN+rVV10 is usually too narrow, so it needn't be nearer the real one than the gap without."], "values": {"mean_charges_e": {"Ga": 1.01, "C": -0.39, "P": 1.7, "H": 0.05, "I": -0.44}, "charges_of_unlike_sites_e": {"C1": -0.02, "C2": -0.65, "C3": -0.02, "C4": -0.65, "C5": -0.62, "H1": 0.04, "H2": 0.07, "H3": 0.03, "H4": 0.03, "H5": 0.08, "H6": 0.05, "H7": 0.07, "H8": 0.02, "H9": 0.03, "H10": 0.07, "H11": 0.03, "H12": 0.05}, "mean_basin_volumes_Å3": {"Ga": 14.8, "C": 10.6, "P": 11.3, "H": 6.8, "I": 51.2}}, "structure": {"cell": {"a": 7.729, "b": 7.762, "c": 10.901, "alpha": 87.05, "beta": 83, "gamma": 81.07}, "sites": [["Ga", "2i", 0.2149, 0.3312, 0.2378], ["C", "2i", 0.3002, 0.8916, 0.7087], ["C", "2i", 0.3272, 0.7764, 0.8245], ["C", "2i", 0.4145, 0.6975, 0.354], ["C", "2i", 0.4524, 0.4661, 0.6758], ["C", "2i", 0.4805, 0.4546, 0.9435], ["P", "2i", 0.5004, 0.4101, 0.1985], ["H", "2i", 0.2043, 1.007, 0.7331], ["H", "2i", 0.2058, 0.7267, 0.8626], ["H", "2i", 0.2483, 0.8248, 0.6388], ["H", "2i", 0.2835, 0.6662, 0.3872], ["H", "2i", 0.3187, 0.4352, 0.6996], ["H", "2i", 0.3652, 0.8515, 0.8965], ["H", "2i", 0.3462, 0.4224, 0.9555], ["H", "2i", 0.4227, 0.9354, 0.6673], ["H", "2i", 0.4017, 0.7871, 0.274], ["H", "2i", 0.4282, 0.6667, 0.0729], ["H", "2i", 0.4588, 0.7673, 0.4259], ["H", "2i", 0.4481, 0.5576, 0.5961], ["I", "2i", 0.0205, 0.6068, 0.1684], ["I", "2i", 0.1539, 0.2433, 0.4637], ["I", "2i", 0.207, 0.0779, 0.0994]], "relaxed_in": "r²SCAN+rVV10", "starting_structure": "a measured one from the Crystallography Open Database"}, "ground_state": {"method": "r²SCAN+rVV10", "program": "our DFT code", "energy_above_hull_meV_per_atom": 7, "magnetic_order": "none"}, "run_times": {"this_property": ["Our DFT code, r²SCAN+rVV10 single point with Bader charges (44 atoms, 75 k-points): 27 s on 16 vCPUs (AMD EPYC)."]}}